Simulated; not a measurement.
{"formula": "KHgMn2Cl8", "space_group": "P-1", "property": "magnetic ground state among collinear orders", "method": {"name": "r²SCAN+U+rVV10 (U = 1.7 eV on Mn)", "program": "dft", "known_error": "On oxides and halides with a U in our tests, it told rightly whether a magnet has a net moment or is an antiferromagnet in 158 of 184, missed measured ordered moments by 0.3 μB on average, and gave an order to 10 of 11 that really have none. Its competing phases and elements may have used any of our builds. Put on one zero, their energies agreed within 0.13 meV per atom in nine of ten, but about one magnetic run in fifty ended in another state."}, "notes": ["The moments are spins alone, and a site's is that within a sphere whose radius is about 0.4 of its atom's shortest bond.", "A label such as Cl1 counts that element's sites, in the structure's order.", "The values with spin–orbit coupling rest on a further run, with no atom moved and the spins started along c. All the others leave it out.", "The polarisation is averaged over about 0.1 eV."], "caution": "Some of these results are doubtful; see the notes after them.", "values": {"magnetic_order": "ferromagnetic", "kind_of_order_is_decided_in_this_method": true, "net_moment_μB_per_formula_unit": 9.0, "magnetisation_T": 0.34, "site_moments_μB": {"Mn": 4.15, "Cl1": -0.03}, "spin_polarisation_at_fermi_level_percent": 100, "whole_band_gap_of_the_insulating_spin_eV": 2.83, "with_spin_orbit": {"sizes_of_spin_moments_μB": {"Mn": 4.15}, "net_spin_moment_μB_per_formula_unit": 9.0}, "without_it_on_the_same_k_points": {"sizes_of_spin_moments_μB": {"Mn": 4.15}, "net_spin_moment_μB_per_formula_unit": 9.0}, "list_of_orders": [{"order": "parallel spins", "energy_meV_per_magnetic_atom": 0}, {"order": "spins opposed in none of the Mn–Mn pairs at 3.71 Å, none at 4.70 Å and all at 6.17 Å", "energy_meV_per_magnetic_atom": 7.0}, {"order": "spins opposed in all of the Mn–Mn pairs at 3.71 Å, none at 4.70 Å and none at 6.17 Å", "energy_meV_per_magnetic_atom": 7.6}, {"order": "spins opposed in half of the Mn–Mn pairs at 3.71 Å, half at 4.70 Å and half at 6.17 Å", "energy_meV_per_magnetic_atom": 8.9}]}, "structure": {"cell": {"a": 6.171, "b": 6.228, "c": 8.361, "alpha": 80, "beta": 78.49, "gamma": 84.12}, "sites": [["K", "1a", 0, 0, 0], ["Hg", "1b", 0, 0, 0.5], ["Mn", "2i", 0.4692, 0.4797, 0.2273], ["Cl", "2i", 0.2389, 0.3251, 0.4755], ["Cl", "2i", 0.2434, 0.7878, 0.7157], ["Cl", "2i", 0.278, 0.3734, 0.0209], ["Cl", "2i", 0.3062, 0.8349, 0.2539]], "relaxed_in": "r²SCAN+U+rVV10 (U = 1.7 eV on Mn)", "starting_structure": "a calculated one from the Alexandria database"}, "ground_state": {"method": "r²SCAN+U+rVV10", "program": "dft", "energy_above_hull_meV_per_atom": 99}, "notes_on_the_results": {"notes": ["By their coarse meshes of k-points, the list's energies can be several meV off.", "The crystal's relaxation moved far from the starting structure.", "This is the lowest state found from 22 collinear starts. The list's distances and energies, per Mn, are from rougher runs with fewer k-points, on the structure relaxed from parallel spins. With the full k-points, and relaxed only where that promised a gain, the best other state lies 7.0 meV per Mn higher. The list leaves out further states, from +9.2 up.", "The electrons with a U may settle in several states, and this is the lowest that a search found in this cell.", "The ground state's Fermi level lies about 0.4 eV above a gap of about 0.3 eV, with 1 electron between them for every 12 atoms, and about 0.4 eV below a gap of about 1.7 eV, with 1 hole between them for every 12 atoms. It is a half-metal, with its gap in the minority spin.", "The crystal comes out as a metal with its U, which suits insulators: a U favours moments, and an order of charges or orbitals that would open a gap can be missed."]}}